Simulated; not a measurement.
{"formula": "KMo3O6(PO4)2", "space_group": "P2_1/m", "property": "band gap", "method": {"name": "HSE06, without phonons or spin–orbit coupling", "program": "dft", "known_error": "In our one test on a magnet of a 4d or 5d metal HSE06's gap was about 2 eV wider than the measured one, and in 44 magnetic insulators of 3d metals it missed by 0.7 eV on average."}, "notes": ["Those differ slightly, which adds to the error of any difference between the runs, and can by itself fail a check.", "The least direct gap is taken within one spin.", "An atomic sphere holds only a third to three quarters of a 4d or 5d ion's spin.", "Coordinates of k are in the reciprocal axes of the conventional cell.", "The remaining notes are on the crystal's structure and ground state.", "The gap in r²SCAN+U may be too narrow, but a U on Mo or W can also open a gap in a crystal that is really a metal.", "r²SCAN+U can choose the wrong magnetic order, or give one to a crystal that really has none.", "A U can give moments to a compound with one d electron that really has none, as it does the metal SrVO₃, and VO₂, whose ions really pair."], "caution": "Some of these results are doubtful; see the notes after them.", "structure": {"cell": {"a": 8.719, "b": 6.411, "c": 10.644, "beta": 111.52}, "sites": [["K", "2e", 0.0133, 0.25, 0.2485], ["Mo", "2e", 0.3405, 0.25, 0.8781], ["Mo", "2e", 0.7339, 0.25, 0.5084], ["Mo", "2e", 0.747, 0.25, 0.83], ["P", "2e", 0.3538, 0.25, 0.5634], ["P", "2e", 0.3887, 0.25, 0.1992], ["O", "2e", 0.2902, 0.25, 0.6796], ["O", "2e", 0.4517, 0.25, 0.0821], ["O", "2e", 0.5356, 0.25, 0.3323], ["O", "2e", 0.5419, 0.25, 0.6154], ["O", "2e", 0.5675, 0.25, 0.8853], ["O", "2e", 0.8494, 0.25, 0.7047], ["O", "2e", 0.888, 0.25, 0.4508], ["O", "2e", 0.9131, 0.25, 0.9733], ["O", "4f", 0.2255, 0.0344, 0.872], ["O", "4f", 0.2769, 0.0601, 0.1895], ["O", "4f", 0.2832, 0.0605, 0.4724]], "relaxed_in": "r²SCAN+U (U = 2.7 eV on Mo)", "starting_structure": "a measured one from the Crystallography Open Database"}, "values": {"band_gap_eV": 2.15, "gap_type": "between opposite spins", "valence_top_at": "zone-boundary point k = (0.5, 0, 0)", "conduction_bottom_at": "zone-boundary point k = (0.5, 0.5, 0)", "least_direct_gap_eV": 2.48, "least_direct_gap_at": "zone-boundary point k = (0.5, 0, −0.5)", "sizes_of_the_largest_moments_within_atomic_spheres_μB": {"Mo": 0.39}}, "ground_state": {"method": "r²SCAN+U", "program": "dft", "energy_above_hull_meV_per_atom": 0, "band_gap_eV": 1.93, "magnetic_order": "ferromagnetic", "kind_of_order_is_decided_in_this_method": false}, "notes_on_the_results": {"notes": ["The valence top is in the majority spin, and the conduction bottom in the other.", "HSE06 can hold up moments and open a false gap in a compound of a 4d or 5d metal that is really a metal, as many ruthenates and molybdates are.", "The remaining notes are on the crystal's structure and ground state.", "The magnetic order is undecided, since the lowest states are too close to rank with confidence.", "The gap depends on the order: in r²SCAN+U and on the same k-points, another state, with opposed spins and no net moment, has a gap that is 0.14 eV wider."]}, "run_times": {"this_property": ["HSE06 single point with band energies (40 atoms, 18 k-points, bands at 6 k-points, spin-polarised): 87 s on 32 vCPUs (AMD EPYC).", "PBEsol+U single point, 2 runs (40 atoms, 9 k-points, spin-polarised): 18 to 19 s each on 4 vCPUs (AMD EPYC).", "PBEsol+U search for the lowest filling of the orbitals (40 atoms, 9 k-points, spin-polarised, light settings): 2.2 min on 4 vCPUs (AMD EPYC).", "HSE06 single point with band energies (40 atoms, 18 k-points, bands at 6 k-points, spin-polarised): 7.5 min on 32 vCPUs (AMD EPYC).", "Together these used 4.9 vCPU-hours."]}}